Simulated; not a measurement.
{"formula": "HfPd2Pt5", "space_group": "Fmmm", "property": "orbital make-up of the electronic states", "method": {"name": "r²SCAN, with Löwdin's projections of the states", "program": "our DFT code", "known_error": "In our tests on 61 crystals, our DFT code and VASP agreed within 0.05 eV on a centre and 1 point on a share nine times in ten, but another choice of orbitals often changes a share by 10 to 60% of itself, and typically moves a centre by 0.1 eV, or by 0.3 for an early metal's d and 0.7 for a metal's p."}, "notes": ["Our DFT code projects the states on free atoms' orbitals, made orthogonal by Löwdin's method, and our own script averages over energy, so counts and shares are approximate.", "A shell's centre is the mean energy of the middle 80% of its filled states, over all its element's atoms, and its marks are the means around their 10% and 90% points. Its count includes its share of the bonds, so a formally empty shell has one too.", "Energies are from the Fermi level, and states are counted down to −12 eV, or −17 for Hf 5d. A shell may have gaps between its marks, so its centre is a mean and needn't be a level. Weight in a distant band can pull a mark far out, and the centre too.", "Densities of states are of both spins, and are converged to about 5%, except beside narrow peaks and in dips. Those at the Fermi level are averaged over about 0.1 eV, so beside a steep edge they take in its tail.", "The rest of the states lies in shells that aren't named, such as most elements' outer s, or in no orbital, as between the atoms. Most metals' empty p shells aren't projected on, so their neighbours' counts and shares take in part of that weight.", "These states are calculated without spin–orbit coupling, which would split Hf 5d and Pt 5d."], "values": {"filled_shells": {"Hf 5d": {"electrons_per_atom": 2.8, "centre_eV": -3.66, "lower_mark_eV": -6.1, "upper_mark_eV": -0.9}, "Pd 4d": {"electrons_per_atom": 9.3, "centre_eV": -2.7, "lower_mark_eV": -5.2, "upper_mark_eV": -0.6}, "Pt 5d": {"electrons_per_atom": 8.9, "centre_eV": -3.34, "lower_mark_eV": -5.7, "upper_mark_eV": -0.8}}, "states_at_the_fermi_level_per_eV_per_atom": 0.87, "mean_states_per_eV_per_atom_in_ranges_from_the_fermi_level": {"−1.5 to 0 eV": 1.19, "−0.3 to 0 eV": 1.08, "0 to 0.3 eV": 0.59, "0 to 1.5 eV": 0.42}, "shares_at_the_fermi_level_percent": {"Pt 5d": 66, "Pd 4d": 19, "Hf 5d": 5, "the rest": 10}, "states_at_the_fermi_level_per_eV_per_atom_of_its_element": {"Hf 5d": 0.35, "Pd 4d": 0.65, "Pt 5d": 0.91}}, "structure": {"cell": {"a": 5.598, "b": 7.907, "c": 11.294}, "sites": [["Hf", "4a", 0, 0, 0], ["Pd", "8i", 0, 0, 0.2514], ["Pt", "4b", 0, 0, 0.5], ["Pt", "16j", 0.25, 0.25, 0.1252]], "relaxed_in": "r²SCAN", "starting_structure": "a calculated one from the Alexandria database"}, "ground_state": {"method": "r²SCAN", "program": "our DFT code", "energy_above_hull_meV_per_atom": 29, "magnetic_order": "none"}, "notes_on_the_results": {"notes": ["Within 1.5 eV of the Fermi level the density of states, per eV and atom and averaged over about 0.1 eV, is highest (1.45) at −0.60 eV. Within 1.5 eV of the Fermi level it is lowest (0.30) at +0.60 eV."]}, "run_times": {"this_property": ["Our DFT code, r²SCAN single point with density of states (8 atoms, 9×9×9 k-mesh, 16×16×16 k-mesh for the density of states): 48 s on 16 vCPUs (AMD EPYC)."]}}